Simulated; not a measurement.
{"formula": "SrCu2Sn", "space_group": "R-3m", "property": "Bader charges", "method": {"name": "r²SCAN, with Bader's analysis of the density", "program": "our DFT code", "known_error": "In our tests on over 100 crystals, our DFT code's and VASP's mean charges of an element differed by 0.01 e in the median, and by about 0.3 e at most, in perchlorates, where our DFT code's match a calculation with all the electrons."}, "notes": ["A Bader charge is not an oxidation state: in a salt it's usually smaller, and in an alloy it also counts how the atoms share the space.", "Our own script averages the atoms' charges, and gives any maximum of the density on a bond between two like atoms of a non-metal or metalloid to those atoms.", "Electrons between the atoms, as in an electride, count as an atom's unless the density has a maximum there.", "The values leave out spin–orbit coupling."], "structure": {"cell": {"a": 4.465, "c": 15.865}, "sites": [["Sr", "3a", 0, 0, 0], ["Cu", "6c", 0, 0, 0.1916], ["Sn", "3b", 0, 0, 0.5]], "relaxed_in": "r²SCAN", "starting_structure": "a calculated one from the Alexandria database"}, "values": {"mean_charges_e": {"Sr": 1.38, "Cu": -0.42, "Sn": -0.54}, "mean_basin_volumes_Å3": {"Sr": 21.3, "Cu": 19.5, "Sn": 31.0}}, "ground_state": {"method": "r²SCAN", "program": "our DFT code", "energy_above_hull_meV_per_atom": 118, "magnetic_order": "none"}, "run_times": {"this_property": ["Our DFT code, r²SCAN single point with Bader charges (4 atoms, 2,560 k-points): 26 s on 4 vCPUs (AMD EPYC)."]}}